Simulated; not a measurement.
{"subject": "A step of wet etching: the Si–N bond of Si(NHSiH₃)₃–NH₂, attacked in water by HF₂⁻ with NH₄⁺, with 3 further water molecules", "context": "The cluster is a free molecule that stands for one site of silicon nitride, with no lattice to hold it. The etchant is met in buffered HF. Clusters and etchants are crossed systematically, so this needn't be a workable etch, and one step's rate isn't a film's etch rate.", "cluster_smiles": "[SiH3]N[Si:1](N[SiH3])(N[SiH3])[NH2:2]", "etchant_smiles": "[F-:3].F.[NH4+]", "numbered_atoms": "1 is the centre, 2 leaves it, and 3 or an atom like it attacks. Protons on N, O, S and halogens are free to move, so the names are of the starting forms.", "total_charge": 0, "method": {"search": "A learned potential (OrbMol-v2), with a correction for the solvent that we fitted to DFT, searched at random for the complexes, intermediates and saddles, with protons passing directly or by way of the other molecules. It kept only paths on which the named etchant breaks the named bond, though a water may bind the centre too, and which leave the cluster's other bonds whole. So an attack by another of the molecules, on another bond or on a capping group may be faster. Most of that search ran on a quicker network that we taught to copy the potential, which then refined the lowest. All structures are closed shells, so no path by way of radicals, or of the solid's own electrons and holes, was searched.", "structures_and_vibrations": "B3LYP-D4 in PySCF, in a C-PCM continuum of water with SMD's radii (but at least 2 Å for metals), then converged the lowest candidates, followed each saddle downhill to both its ends by relaxations in short steps, and gave the vibrations, by differences of its forces. Its basis is def2-SVP on H to F, and def2-TZVP on heavier atoms without the main groups' f functions, with diffuse functions on N, chalcogens and halogens. Every structure, vibration and energy here is from DFT or beyond. ", "energies": "Final energies are single points by PySCF, in the def2-TZVPD basis with density fitting, in SMD's continuum of water at 25 °C, with SMD18's radii for Br and I and at least 2 Å for each metal. Elements past Kr have def2's scalar-relativistic core potentials, and there is no other relativity, no spin–orbit coupling and no counterpoise correction. The second continuum is C-PCM, with 1.2 times the van der Waals radii (1.32 Å for H, and at least 2.4 Å for metals) and no surface tensions. The values in a vacuum are on the same structures. There most ions with two or more negative charges don't bind their last electrons, which only the basis holds in. CCSD(T) is a composite estimate of its basis limit in a vacuum, with ωB97M-V's solvation energy added: Hartree–Fock in quadruple zeta, MP2's correlation extrapolated from triple and quadruple zeta (both by PySCF), and Psi4's DLPNO-CCSD(T) less its local MP2 in triple zeta, with its normal cut-offs, but for a tight one on pairs and looser ones on triples. The bases are jun-cc-pV(n+d)Z for H, B to F and Al to Cl, cc-pwCVnZ for the d block, and aug-cc-pwCVnZ less its highest diffuse shell for the heavier p block, with core potentials from Cu on. The d block's outer cores and the heavier p block's d shells are correlated, and other cores are frozen. On 14 small reactions of ours, the local approximation was 0.014 eV (0.6% of their mean size) from canonical CCSD(T) on average, and at most 0.04 eV (3%), and bound every complex a little too weakly.", "charges_and_bond_orders": "Charges, Wiberg's bond orders (both in intrinsic atomic orbitals) and frontier levels are ωB97M-V's in SMD. Atoms are numbered by their lines in that point's own structure, and angles are in degrees.", "free_energies": "A free energy adds to each method's energy the zero-point and thermal terms of a rigid rotor and harmonic oscillator, with Grimme's free-rotor entropy for soft modes, at 1 mol/L. Each state is the lowest arrangement that was found for it, with no symmetry number or entropy of conformers, so values are for one bond. Changes of conformer and of hydrogen bonds, the moves of protons away from an intermediate's centre or within the reactants' and products' complexes, and a metal's uptake of water are all taken to be fast.", "barriers_and_rates": "The barrier is the largest rise in free energy along the path, from the separate reactants, their complex, or any intermediate that is reached before that rise's top. B3LYP-D4, with estimated thermal terms, judges which minima off the path are so reached. But where such a minimum seemed deep enough to raise the barrier, and its way in lay within about 30 kJ/mol of that top, ωB97M-V at 25 °C settles it for all methods. Every method's barrier is along the path that is lowest by ωB97M-V, which needn't be its own lowest. Rates are Eyring's, with no tunnelling or recrossing. The continuum is that of pure water at 25 °C at every temperature, which is a rough stand-in for a hot or concentrated bath, and its own entropy is counted in the energy. Bringing molecules together costs a gas's entropy here, so a barrier from the separate reactants probably grows too fast with temperature, by roughly 15 kJ/mol in 100 K, and these rates give no reliable activation energy."}, "known_errors": "These calculations missed their check against measurements, in every method. On 31 measured rates of molecules in water, ωB97M-V's barriers are 13 kJ/mol (17%) off on average, which is over a hundredfold in rate. It orders 49 of 53 clearly different pairs of molecules' rates rightly, but its differences are about as far off as the measured ones are large. Against 19 etch rates of Si, Ge and their compounds, each taken as one site's barrier, it's 27 kJ/mol (30%) off, and orders only 16 of 21 clear pairs rightly, so it doesn't predict selectivities. Its 22 activation energies are 30 kJ/mol (51%) too low on average. No molecule tested an oxidation, fluoride's attack on Si, or any bond of Si or Ge but Si–O, and nothing tested HfO₂, ZrO₂, a low-k film or any III–V compound but AlN. For Si–N bonds, ωB97M-V's barriers are 38 kJ/mol (40%) too low on average against six etch rates of silicon nitride, and they wrongly make it faster than silica in dilute HF. In our own tests, three new searches in place of the one, with an earlier and less thorough way of following them up, moved 102 barriers by 4 kJ/mol (6%) on average, 13 of them by over 10, and by at most 26. Converging and vibrating the structures again in a triple-zeta basis on every atom moved 21 smaller cases' barriers by 1.2 kJ/mol (1.4%) on average, and by at most 4. The forces leave out the grid's response. Adding it, on a finer grid, moved 34 structures' free energies by 0.3 kJ/mol on average (0.4% of a typical barrier), and by at most 3.", "separate_reactants": {"about": "The zero of every level is the cluster alone at 1 mol/L, and the etchant together with its waters at 1 mol/L, each in the continuum. That leaves out the coming together of HF₂⁻ and NH₄⁺ from a dilute bath, whose free energy is +11 kJ/mol by ωB97M-V at 1 mol/L, from three waters round each.", "cluster": {"centre": "Si2", "centre's_charge": 1.76, "centre's_neighbours": [{"atoms": "Si2–N1", "group": "NH₂, which leaves", "length_ang": 1.716, "bond_order": 0.82, "charge": -1.05, "hydrogen_bonds_accepted": 0}, {"atoms": "Si2–N3", "group": "NH(Si)", "length_ang": 1.729, "bond_order": 0.73, "charge": -1.2, "hydrogen_bonds_accepted": 0, "angle_from_the_leaving_atom": 116}, {"atoms": "Si2–N5", "group": "NH(Si)", "length_ang": 1.72, "bond_order": 0.76, "charge": -1.19, "hydrogen_bonds_accepted": 0, "angle_from_the_leaving_atom": 109}, {"atoms": "Si2–N7", "group": "NH(Si)", "length_ang": 1.724, "bond_order": 0.75, "charge": -1.2, "hydrogen_bonds_accepted": 0, "angle_from_the_leaving_atom": 110}], "highest_filled_eV": -9.426, "lowest_empty_eV": 0.859}, "etchant_with_its_waters": {"molecules": "HF₂⁻ + NH₄⁺ + 3 H₂O", "highest_filled_eV": -11.541}}, "mechanism": "associative: the centre takes a new group, and the bond breaks afterwards", "lowest_path_found": [{"point": "the reactants' complex", "molecules": "Si₄H₁₅N₄⁺ + 2 F⁻ + NH₄⁺ + 3 H₂O", "free_energy_at_25_C_kJ_per_mol": {"ωB97M-V": 0.9, "PBE0-D3(BJ)": -8.3, "r²SCAN-D4": -7.7, "LC-ωPBE-D3(BJ)": -6.4, "ωB97M-V in C-PCM": 13.7}, "energy_without_thermal_terms_by_ωB97M-V_kJ_per_mol": -63.4, "centre": "Si3", "centre's_charge": 1.76, "centre's_neighbours": [{"atoms": "Si3–N8", "group": "NH₃, which leaves", "length_ang": 1.824, "bond_order": 0.57, "charge": -0.81, "hydrogen_bonds_accepted": 0}, {"atoms": "Si3–N2", "group": "NH(Si)", "length_ang": 1.698, "bond_order": 0.81, "charge": -1.2, "hydrogen_bonds_accepted": 0, "angle_from_the_leaving_atom": 104}, {"atoms": "Si3–N4", "group": "NH(Si)", "length_ang": 1.695, "bond_order": 0.83, "charge": -1.19, "hydrogen_bonds_accepted": 0, "angle_from_the_leaving_atom": 107}, {"atoms": "Si3–N6", "group": "NH(Si)", "length_ang": 1.704, "bond_order": 0.81, "charge": -1.19, "hydrogen_bonds_accepted": 0, "angle_from_the_leaving_atom": 108}]}, {"point": "saddle 1", "what": "Between the two ends of its descents, Si3–F9 forms.", "unstable_mode_per_cm": "100i", "that_mode_mostly_changes": ["Si3–F9"], "free_energy_at_25_C_kJ_per_mol": {"ωB97M-V": 31.2, "PBE0-D3(BJ)": 34.5, "r²SCAN-D4": 25.0, "LC-ωPBE-D3(BJ)": 34.3, "ωB97M-V in C-PCM": 38.3}, "energy_without_thermal_terms_by_ωB97M-V_kJ_per_mol": -51.3, "centre": "Si3", "centre's_charge": 1.75, "centre's_neighbours": [{"atoms": "Si3–N8", "group": "NH₃, which leaves", "length_ang": 1.845, "bond_order": 0.56, "charge": -0.79, "hydrogen_bonds_accepted": 0}, {"atoms": "Si3–N2", "group": "NH(Si)", "length_ang": 1.707, "bond_order": 0.82, "charge": -1.16, "hydrogen_bonds_accepted": 0, "angle_from_the_leaving_atom": 113}, {"atoms": "Si3–N4", "group": "NH(Si)", "length_ang": 1.71, "bond_order": 0.8, "charge": -1.18, "hydrogen_bonds_accepted": 0, "angle_from_the_leaving_atom": 112}, {"atoms": "Si3–N6", "group": "NH(Si)", "length_ang": 1.745, "bond_order": 0.73, "charge": -1.19, "hydrogen_bonds_accepted": 0, "angle_from_the_leaving_atom": 98}, {"atoms": "Si3–F9", "group": "F", "length_ang": 2.341, "bond_order": 0.15, "charge": -0.67, "hydrogen_bonds_accepted": 2, "angle_from_the_leaving_atom": 78}]}, {"point": "intermediate 1", "what": "an adduct", "molecules": "Si₄H₁₅N₄F + F⁻ + NH₄⁺ + 3 H₂O", "free_energy_at_25_C_kJ_per_mol": {"ωB97M-V": -28.4, "PBE0-D3(BJ)": -25.2, "r²SCAN-D4": -34.8, "LC-ωPBE-D3(BJ)": -27.9}, "energy_without_thermal_terms_by_ωB97M-V_kJ_per_mol": -116.1, "centre": "Si3", "centre's_charge": 1.73, "centre's_neighbours": [{"atoms": "Si3–N8", "group": "NH₃, which leaves", "length_ang": 1.968, "bond_order": 0.46, "charge": -0.78, "hydrogen_bonds_accepted": 0}, {"atoms": "Si3–N2", "group": "NH(Si)", "length_ang": 1.757, "bond_order": 0.72, "charge": -1.16, "hydrogen_bonds_accepted": 1, "angle_from_the_leaving_atom": 90}, {"atoms": "Si3–N4", "group": "NH(Si)", "length_ang": 1.756, "bond_order": 0.72, "charge": -1.17, "hydrogen_bonds_accepted": 1, "angle_from_the_leaving_atom": 91}, {"atoms": "Si3–N6", "group": "NH(Si)", "length_ang": 1.735, "bond_order": 0.75, "charge": -1.18, "hydrogen_bonds_accepted": 0, "angle_from_the_leaving_atom": 91}, {"atoms": "Si3–F10", "group": "F", "length_ang": 1.752, "bond_order": 0.43, "charge": -0.61, "hydrogen_bonds_accepted": 0, "angle_from_the_leaving_atom": 179}]}, {"point": "saddle 2", "what": "Between the two ends of its descents, Si3–N8 breaks.", "unstable_mode_per_cm": "91i", "that_mode_mostly_changes": ["Si3–N8"], "free_energy_at_25_C_kJ_per_mol": {"ωB97M-V": -12.0, "PBE0-D3(BJ)": -3.9, "r²SCAN-D4": -14.3, "LC-ωPBE-D3(BJ)": -2.9, "ωB97M-V in C-PCM": -1.3}, "energy_without_thermal_terms_by_ωB97M-V_kJ_per_mol": -80.1, "centre": "Si3", "centre's_charge": 1.8, "centre's_neighbours": [{"atoms": "Si3–N8", "group": "NH₃, which leaves", "length_ang": 2.794, "bond_order": 0.11, "charge": -0.85, "hydrogen_bonds_accepted": 0}, {"atoms": "Si3–N2", "group": "NH(Si)", "length_ang": 1.722, "bond_order": 0.78, "charge": -1.17, "hydrogen_bonds_accepted": 1, "angle_from_the_leaving_atom": 78}, {"atoms": "Si3–N4", "group": "NH(Si)", "length_ang": 1.7, "bond_order": 0.81, "charge": -1.19, "hydrogen_bonds_accepted": 0, "angle_from_the_leaving_atom": 81}, {"atoms": "Si3–N6", "group": "NH(Si)", "length_ang": 1.708, "bond_order": 0.79, "charge": -1.18, "hydrogen_bonds_accepted": 0, "angle_from_the_leaving_atom": 80}, {"atoms": "Si3–F10", "group": "F", "length_ang": 1.674, "bond_order": 0.53, "charge": -0.59, "hydrogen_bonds_accepted": 1, "angle_from_the_leaving_atom": 174}], "other_imaginary_modes_counted_as_real_per_cm": ["11i"]}, {"point": "the products' complex", "molecules": "Si₄H₁₂N₃F + NH₃ + F⁻ + NH₄⁺ + 3 H₂O", "free_energy_at_25_C_kJ_per_mol": {"ωB97M-V": -36.7, "PBE0-D3(BJ)": -36.7, "r²SCAN-D4": -42.3, "LC-ωPBE-D3(BJ)": -34.4, "ωB97M-V in C-PCM": -26.8}, "energy_without_thermal_terms_by_ωB97M-V_kJ_per_mol": -94.6, "centre": "Si3", "centre's_charge": 1.84, "centre's_neighbours": [{"atoms": "Si3–N8", "group": "NH₃, which leaves", "length_ang": 3.967, "bond_order": 0, "charge": -0.83, "hydrogen_bonds_accepted": 1}, {"atoms": "Si3–N2", "group": "NH(Si)", "length_ang": 1.704, "bond_order": 0.8, "charge": -1.19, "hydrogen_bonds_accepted": 0}, {"atoms": "Si3–N4", "group": "NH(Si)", "length_ang": 1.694, "bond_order": 0.81, "charge": -1.21, "hydrogen_bonds_accepted": 0}, {"atoms": "Si3–N6", "group": "NH(Si)", "length_ang": 1.712, "bond_order": 0.77, "charge": -1.19, "hydrogen_bonds_accepted": 0}, {"atoms": "Si3–F10", "group": "F", "length_ang": 1.628, "bond_order": 0.61, "charge": -0.58, "hydrogen_bonds_accepted": 0}]}], "barrier": {"at_25_C_kJ_per_mol": {"ωB97M-V": 31.2, "PBE0-D3(BJ)": 42.8, "r²SCAN-D4": 32.7}, "range_over_the_methods_kJ_per_mol": 11.6, "that_range_as_percent_of_ωB97M-V's_barrier": 37, "by_ωB97M-V_it_runs": "from the separate reactants to saddle 1", "its_parts_by_ωB97M-V_kJ_per_mol": {"energy_in_a_vacuum": -58.0, "the_continuum": 6.8, "zero_point_energy": 23.0, "thermal_enthalpy": -3.9, "minus_T_times_entropy": 63.3}, "the_same_rise_by_the_structures'_B3LYP-D4_kJ_per_mol": 37.8}, "rates": [{"celsius": 25, "barrier_by_ωB97M-V_kJ_per_mol": 31.2, "log10_of_the_rate_per_second_with_1_mol_per_L_of_etchant_with_its_parts_together": {"ωB97M-V": 7.3, "PBE0-D3(BJ)": 5.3, "r²SCAN-D4": 7.1, "LC-ωPBE-D3(BJ)": 5.7, "ωB97M-V in C-PCM": 6.1}}, {"celsius": 80, "barrier_by_ωB97M-V_kJ_per_mol": 43.1, "log10_of_the_rate_per_second_with_1_mol_per_L_of_etchant_with_its_parts_together": {"ωB97M-V": 6.5, "PBE0-D3(BJ)": 6.0, "r²SCAN-D4": 7.4, "LC-ωPBE-D3(BJ)": 6.0, "ωB97M-V in C-PCM": 5.4}}], "net_reaction": {"about": "That bond's reaction with the neutral reagent, between separate molecules in the continuum with no explicit water, each at 1 mol/L but for water, which is pure. Against eight measured equilibria, ωB97M-V's net reactions are 28 kJ/mol (109%) too favourable for the four in which HF replaces a borate's OH, and 6 (47%) off on average for the rest. Against the NBS tables (Wagman et al., J. Phys. Chem. Ref. Data 11, Suppl. 2, 1982), ωB97M-V in SMD hydrates a lone HF 14 kJ/mol (43%) too weakly, and a water 4 kJ/mol (16%) too strongly, which by itself makes the side with HF too high.", "smiles": "F + N[Si](N[SiH3])(N[SiH3])N[SiH3] >> F[Si](N[SiH3])(N[SiH3])N[SiH3] + N", "free_energy_at_25_C_kJ_per_mol": {"ωB97M-V": -90.6, "PBE0-D3(BJ)": -86.0, "r²SCAN-D4": -94.6, "LC-ωPBE-D3(BJ)": -86.3, "CCSD(T)": -90.5, "ωB97M-V in C-PCM": -92.6}, "energy_without_thermal_terms_by_ωB97M-V_kJ_per_mol": -89.8}, "other_saddles_or_held_points": {"about": "These are the structures' own B3LYP-D4 energies, with no thermal terms, above the reactants' complex. None is on the paths above.", "list": [{"between": ["intermediate 1", "an adduct"], "is_a_saddle": true, "energy_kJ_per_mol": 10.0, "changing_bonds_ang": ["N–H 1.23", "N–H 1.39"]}, {"between": ["an adduct", "an adduct"], "is_a_saddle": true, "energy_kJ_per_mol": 27.8, "changing_bonds_ang": ["N–H 1.27", "N–H 1.33"]}, {"between": ["the reactants' complex", "an adduct"], "is_a_saddle": true, "energy_kJ_per_mol": 65.4, "changing_bonds_ang": ["Si–F 2.34"]}, {"between": ["the reactants' complex", "an adduct"], "is_a_saddle": true, "energy_kJ_per_mol": 75.0, "changing_bonds_ang": ["Si–F 2.23", "F–H 1.26", "F–H 1.39", "O–H 1.05", "O–H 1.11"]}, {"between": ["intermediate 1", "an adduct"], "is_a_saddle": true, "energy_kJ_per_mol": 78.9, "changing_bonds_ang": ["N–H 1.31", "N–H 1.30"]}]}, "starts_in_the_search": 10607, "series": ["Si–NH₂, with NH₂ or NHSiH₃ on the centre, in which what changes is the number of NHSiH₃ groups on the centre", "Si(NHSiH₃)₃–NH₂ with each etchant"], "structures_ang": {"the separate cluster": ["N -1.683 1.967 0.838", "Si -0.598 0.756 0.290", "N 0.693 1.296 -0.725", "Si 1.184 0.576 -2.216", "N 0.126 0.011 1.661", "Si 1.791 -0.418 1.836", "N -1.451 -0.433 -0.621", "Si -1.485 -2.130 -0.303", "H -1.323 2.717 1.427", "H -2.371 2.342 0.186", "H 1.184 2.150 -0.459", "H 2.419 1.266 -2.667", "H 1.474 -0.873 -2.068", "H 0.166 0.707 -3.294", "H -0.473 -0.176 2.466", "H 2.691 0.764 1.925", "H 2.274 -1.250 0.705", "H 1.926 -1.196 3.094", "H -2.026 -0.116 -1.403", "H -2.265 -2.776 -1.390", "H -2.129 -2.464 0.996", "H -0.123 -2.722 -0.276"], "the reactants' complex": ["Si -0.952 -1.844 1.230", "N -0.431 -0.630 0.115", "Si 1.145 -0.056 -0.149", "N 2.168 -0.146 1.200", "Si 3.555 -1.158 1.414", "N 1.846 -0.826 -1.498", "Si 1.060 -2.013 -2.494", "N 0.922 1.709 -0.551", "F -2.655 0.581 -1.215", "F -0.309 2.833 1.502", "N -2.721 1.848 1.127", "O -0.912 1.747 -2.733", "O 0.860 1.446 3.369", "O -3.371 -1.770 -2.141", "H -1.957 -2.721 0.576", "H 0.214 -2.655 1.650", "H -1.587 -1.267 2.446", "H -1.191 -0.206 -0.441", "H 1.854 0.375 2.033", "H 3.229 -2.604 1.308", "H 4.099 -0.888 2.767", "H 4.604 -0.869 0.402", "H 2.777 -0.536 -1.802", "H -0.126 -1.463 -3.199", "H 0.606 -3.179 -1.695", "H 2.050 -2.466 -3.501", "H 1.808 2.183 -0.759", "H 0.306 1.820 -1.390", "H 0.459 2.228 0.253", "H -1.756 2.260 1.298", "H -3.427 2.589 1.163", "H -2.749 1.369 0.186", "H -2.933 1.164 1.861", "H -0.623 1.092 -3.386", "H -1.625 1.287 -2.205", "H 1.430 2.044 3.874", "H 0.408 2.025 2.694", "H -3.101 -0.887 -1.775", "H -2.976 -2.415 -1.536"], "saddle 1": ["Si 0.186 2.946 1.929", "N 1.167 1.528 1.755", "Si 1.223 0.377 0.495", "N 1.344 0.850 -1.144", "Si 2.553 0.318 -2.259", "N 2.712 -0.497 0.753", "Si 4.269 0.110 1.184", "N 0.050 -1.027 0.728", "F -0.848 1.417 0.159", "F -0.762 -2.097 -1.574", "N -2.123 0.172 -1.860", "O -2.590 0.123 1.676", "O -4.229 -1.065 -0.275", "O -2.874 -3.360 -0.802", "H 0.161 3.821 0.733", "H 0.878 3.729 2.998", "H -1.191 2.732 2.432", "H 1.866 1.405 2.487", "H 0.609 1.448 -1.514", "H 3.920 0.784 -1.912", "H 2.195 0.886 -3.584", "H 2.611 -1.161 -2.384", "H 2.673 -1.511 0.641", "H 4.545 0.024 2.646", "H 5.331 -0.661 0.488", "H 4.355 1.540 0.801", "H 0.450 -1.760 1.323", "H -0.839 -0.737 1.169", "H -0.217 -1.484 -0.192", "H -2.162 0.625 -2.776", "H -1.659 0.793 -1.154", "H -1.571 -0.727 -1.901", "H -3.074 -0.056 -1.528", "H -2.057 0.755 1.138", "H -3.218 -0.281 1.038", "H -5.183 -1.202 -0.184", "H -3.833 -1.963 -0.430", "H -2.648 -3.869 -0.010", "H -2.019 -2.925 -1.092"], "intermediate 1": ["Si -2.766 -2.353 -0.814", "N -1.139 -1.936 -0.369", "Si -0.636 -0.381 0.274", "N -0.954 0.058 1.944", "Si -2.484 0.595 2.561", "N 0.143 0.769 -0.766", "Si -0.637 1.937 -1.762", "N 1.107 -1.139 0.785", "F 2.944 0.874 1.486", "F -2.195 0.284 -0.171", "N 0.958 2.437 1.981", "O 3.368 0.857 -1.056", "O 2.711 -1.763 -1.746", "O 0.189 -1.911 -2.980", "H -3.772 -2.134 0.255", "H -2.759 -3.807 -1.131", "H -3.213 -1.624 -2.026", "H -0.570 -2.746 -0.121", "H -0.345 -0.344 2.658", "H -2.336 0.686 4.039", "H -3.621 -0.318 2.282", "H -2.843 1.945 2.059", "H 1.153 0.727 -0.883", "H -1.421 2.941 -0.996", "H 0.435 2.670 -2.490", "H -1.545 1.353 -2.785", "H 1.032 2.904 2.890", "H 1.764 -0.427 1.162", "H 0.818 3.144 1.252", "H 1.025 -1.877 1.490", "H 1.841 1.855 1.779", "H 0.153 1.781 1.988", "H 1.873 -1.737 -2.258", "H 3.283 0.895 -0.059", "H 4.273 1.138 -1.257", "H 1.595 -1.555 -0.023", "H 2.959 -0.824 -1.587", "H -0.308 -1.852 -2.130", "H -0.077 -1.123 -3.477"], "saddle 2": ["Si -0.403 -0.272 -3.364", "N 0.117 -0.753 -1.769", "Si -0.853 -0.660 -0.349", "N -0.177 0.117 1.004", "Si -0.571 -0.194 2.655", "N -1.918 -1.920 0.092", "Si -3.649 -1.919 0.057", "N 1.012 -2.612 0.374", "F 1.364 2.593 0.507", "F -1.968 0.437 -0.944", "N -0.847 3.192 -0.729", "O 3.509 -0.508 0.787", "O 2.434 1.024 -1.327", "O 2.902 1.715 2.444", "H -1.704 -0.871 -3.758", "H 0.639 -0.725 -4.316", "H -0.532 1.202 -3.443", "H 0.785 -1.523 -1.756", "H 0.465 0.902 0.840", "H -2.025 -0.052 2.932", "H 0.166 0.788 3.489", "H -0.182 -1.563 3.085", "H -1.477 -2.796 0.367", "H -4.208 -0.769 0.812", "H -4.199 -1.851 -1.322", "H -4.106 -3.183 0.686", "H -0.642 3.552 -1.667", "H 1.842 -2.030 0.526", "H 0.066 2.982 -0.209", "H 0.753 -2.983 1.290", "H -1.392 3.893 -0.216", "H -1.404 2.330 -0.818", "H 2.082 1.680 -0.674", "H 3.334 0.164 1.481", "H 3.199 -0.055 -0.028", "H 1.306 -3.414 -0.189", "H 1.659 0.453 -1.512", "H 2.294 2.093 1.755", "H 2.332 1.536 3.207"], "the products' complex": ["Si -3.699 -1.621 -1.375", "N -2.046 -1.782 -0.869", "Si -0.909 -0.535 -0.639", "N -0.461 -0.381 0.988", "Si -1.196 -1.122 2.366", "N -1.501 0.957 -1.235", "Si -2.229 2.217 -0.279", "N 1.991 -3.023 0.429", "F 1.796 1.303 1.270", "F 0.419 -0.880 -1.515", "N 1.595 2.141 -1.214", "O 3.414 -0.640 0.414", "O 3.462 0.219 -2.151", "O 0.495 2.826 2.958", "H -3.822 -1.228 -2.803", "H -4.401 -0.593 -0.569", "H -4.356 -2.936 -1.184", "H -1.729 -2.740 -0.706", "H 0.366 0.210 1.178", "H -0.627 -0.487 3.580", "H -0.934 -2.585 2.438", "H -2.669 -0.939 2.361", "H -1.634 1.039 -2.245", "H -3.041 3.058 -1.190", "H -3.092 1.654 0.786", "H -1.203 3.072 0.372", "H 0.643 1.960 -1.556", "H 1.264 -3.049 1.147", "H 2.275 1.535 -1.723", "H 1.512 -3.101 -0.471", "H 1.825 3.128 -1.360", "H 1.653 1.892 -0.182", "H 4.357 0.523 -2.360", "H 2.896 -1.497 0.448", "H 2.817 0.050 0.794", "H 2.548 -3.872 0.542", "H 3.517 -0.146 -1.224", "H 0.989 2.253 2.315", "H -0.284 3.123 2.464"]}, "run_times": ["search by a learned potential (OrbMol-v2) plus a model of solvation (39 atoms): 1,426 s on 32 vCPUs (AMD EPYC).", "convergence of saddles, with the descents to their ends, by B3LYP-D4 in C-PCM water, in PySCF, 7 runs (39 atoms): 682 to 1,332 s each on 16 vCPUs (AMD EPYC, Intel Xeon).", "relaxation of the lowest candidates by B3LYP-D4 in C-PCM water, in PySCF, 3 runs (39 atoms): 1,043 to 1,195 s each on 16 vCPUs (AMD EPYC, Intel Xeon).", "vibrations by B3LYP-D4 in C-PCM water, in PySCF, 10 runs (39 atoms): 679 to 968 s each on 32 vCPUs (AMD EPYC, Intel Xeon).", "search by a learned potential (OrbMol-v2) plus a model of solvation, 3 runs (17 to 22 atoms): 217 to 483 s each on 16 vCPUs (AMD EPYC, Intel Xeon).", "relaxation of the lowest candidates by B3LYP-D4 in C-PCM water, in PySCF, 2 runs (20 to 22 atoms): 279 to 413 s each on 8 vCPUs (AMD EPYC).", "vibrations by B3LYP-D4 in C-PCM water, in PySCF, 3 runs (17 to 22 atoms): 161 to 444 s each on 16 vCPUs (AMD EPYC).", "relaxation of the lowest candidates by B3LYP-D4 in C-PCM water, in PySCF, 3 runs (2 to 17 atoms): 12 to 150 s each on 4 vCPUs (AMD EPYC, Intel Xeon).", "search by a learned potential (OrbMol-v2) plus a model of solvation, 2 runs (2 to 4 atoms): 11 to 14 s each on 4 vCPUs (AMD EPYC).", "vibrations by B3LYP-D4 in C-PCM water, in PySCF, 2 runs (2 to 4 atoms): 7 to 12 s each on 4 vCPUs (AMD EPYC).", "def2-TZVPD single points in PySCF, in four functionals in SMD water, and in ωB97M-V also in C-PCM and a vacuum, 5 runs (39 atoms): 1,055 to 1,700 s each on 8 vCPUs (AMD EPYC, Intel Xeon).", "def2-TZVPD single points in PySCF, in four functionals in SMD water, and in ωB97M-V also in C-PCM and a vacuum, 5 runs (2 to 22 atoms): 11 to 417 s each on 4 vCPUs (AMD EPYC)."]}